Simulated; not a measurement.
{"formula": "In3AlAs4", "space_group": "P-43m", "property": "a dopant's or impurity's charge states, levels and formation energy", "of": {"defect": "interstitial F"}, "series": ["Guests between the atoms in In3AlAs4 (P-43m)", "F between the atoms in different crystals"], "results": {"r²SCAN+rVV10": {"method": {"name": "r²SCAN+rVV10 supercell at one k-point, searched from several starting structures in PBEsol, corrected for its size, and set against HSE06's band edges, with the energies of the states that are stable or nearly so from a larger supercell of 96 atoms at four k-points", "program": "VASP 6.6.1 for the supercells and the alignment of the band edges, and our DFT code for the host's permittivities, gap in HSE06 and competing phases, with our own scripts for the search, the relaxations and the size correction", "known_error": "As it's run here, against 10 measured levels of interstitials (all in Si or Ge), this method was 0.08 eV off on average, or 7% of the gap (18% at worst), where guessing mid-gap is 27% off. Any that it didn't find in the gap (2) count as at its edge. That passed our mark. The tests of the method as it's run here weren't blind: the calculation, and our rules for which values count, were refined after results on those cases had been seen, though nothing was fitted to them. Formation energies were checked only for 8 interstitial 3d metals in Si, and were 0.43 eV (16%) from measured ones on average, and mostly too low.", "formation_energies": "They are VASP's, all raised by 0.04 eV, which is our DFT code's difference from it on single points at a charge of −1, each with its own elements. That is because VASP's PAW files here are lighter."}, "values": {"host_band_gap_in_HSE06_eV": 1.04, "stable_charges": [1, -1], "further_charges_may_be_stable": true, "transition_levels": [{"charges": "+1/-1", "above_valence_band_eV": 0.08, "below_conduction_band_eV": 0.96}], "formation_energy_with_fermi_level_at_valence_band_top_eV": {"+1": 2.16, "-1": 2.31}, "formation_energy_with_fermi_level_in_mid_gap_eV": 1.79, "growth_for_these_energies": {"favours_the_defect": "most", "chemical_potentials_from_elements_at_0_K_eV": {"F": -4.81}, "in_equilibrium_with": ["the phases into which the crystal would decompose, in its place", "elemental As", "solid AlAs from the Materials Project", "solid AlF₃ from the Materials Project"]}}, "bader_charges": {"method": "Bader's partition of r²SCAN+rVV10's density in our DFT code, on VASP's structures and spins, in units of e. They are usually much smaller than formal charges.", "by_the_cell's_charge": {"+1": {"guest": -0.87, "nearest_neighbours": [{"element": "Al", "count": 1, "mean_charge": 2.21, "in_the_perfect_crystal": 2.08}, {"element": "As", "count": 1, "mean_charge": -0.09, "in_the_perfect_crystal": -1.15}]}, "−1": {"guest": -0.94, "nearest_neighbours": [{"element": "Al", "count": 1, "mean_charge": 2.19, "in_the_perfect_crystal": 2.08}]}}}, "second_code": {"method": "Our DFT code repeated the stable states in r²SCAN+rVV10 as single points on VASP's structures and spins, with its own PAW files and its own energies of the elements. It then searched each for a lower electronic state, with the spin free and the atoms held. The structures, the band edges, any change in a larger supercell and any hydrogen-like estimate are taken from the first calculation, so those aren't checked.", "levels_above_valence_band": {"(+1/−1)": {"VASP_eV": 0.08, "dft_eV": 0.08, "difference_as_percent_of_the_gap": 0.4}}, "formation_energy_from_the_elements_in_mid_gap": {"VASP_eV": -3.06, "dft_eV": -3.02, "difference_as_percent": 1.2}, "search_by_charge": {"+1": "It found no state more than 0.05 eV lower.", "−1": "It found no state more than 0.05 eV lower."}}}, "HSE06": {"method": {"name": "HSE06 supercell at one k-point, with the atoms relaxed from where r²SCAN+rVV10 left them after a search in PBEsol, and corrected for its size, with r²SCAN+rVV10's changes of energy in a larger supercell of 96 atoms at four k-points", "program": "Our DFT code, after the semilocal runs in VASP 6.6.1, with our own scripts for the search, the relaxations and the size correction", "known_error": "As it's run here, against 9 measured levels of interstitials (all in Si or Ge), this method was 0.13 eV off on average, or 12% of the gap (28% at worst), where guessing mid-gap is 26% off. Any that it didn't find in the gap (2) count as at its edge. That missed our pass mark, since it lacked over a fifth of the levels. It gave no value for 1 more. The tests of the method as it's run here weren't blind: the calculation, and our rules for which values count, were refined after results on those cases had been seen, though nothing was fitted to them."}, "values": {"host_band_gap_eV": 1.04, "stable_charges": [1, -1], "transition_levels": [{"charges": "+1/-1", "above_valence_band_eV": 0.22, "below_conduction_band_eV": 0.82}]}}, "DD-RSH-CAM": {"method": {"name": "DD-RSH-CAM supercell at one k-point, with the atoms relaxed from where r²SCAN+rVV10 left them after a search in PBEsol, and corrected for its size, with r²SCAN+rVV10's changes of energy in a larger supercell of 96 atoms at four k-points", "program": "Our DFT code, after the semilocal runs in VASP 6.6.1, with our own scripts for the search, the relaxations and the size correction", "known_error": "As it's run here, against 9 measured levels of interstitials (all in Si or Ge), this method was 0.23 eV off on average, or 20% of the gap (54% at worst), and mostly too high, where guessing mid-gap is 26% off. Any that it didn't find in the gap (2) count as at its edge. That missed our pass mark, since it lacked over a fifth of the levels. It gave no value for 1 more. The tests of the method as it's run here weren't blind: the calculation, and our rules for which values count, were refined after results on those cases had been seen, though nothing was fitted to them."}, "values": {"host_band_gap_eV": 1.15, "stable_charges": [1, -1], "transition_levels": [{"charges": "+1/-1", "above_valence_band_eV": 0.22, "below_conduction_band_eV": 0.93}]}}}, "agreement": "The functionals r²SCAN+rVV10, HSE06 and DD-RSH-CAM agree that this defect can turn positive (a donor level) or negative (an acceptor level), and that it is stable at a charge of +1 and −1. A level counts here however deep it is, and needn't dope the crystal. Further charges may be stable in r²SCAN+rVV10. The one level that can be compared is (+1/−1): r²SCAN+rVV10, HSE06 and DD-RSH-CAM put it 8%, 21% and 19% of the way up their gaps, and differ by 13% of the gap. These results aren't independent: the hybrids start from r²SCAN+rVV10's structures and spins, or from each other's, and try no other charge, and r²SCAN+rVV10 takes HSE06's band edges.", "formation_energy_from_the_elements_in_mid_gap": {"about": "The guest comes from its element at 0 K, and any atom that it replaces returns to its own, so no compound limits their chemical potentials. The Fermi level is in the middle of HSE06's gap, and each method has its own lowest charge there. The elements have r²SCAN's structures and magnetic orders in each method, but for weak moments and moves worth under 0.05 eV, and any change that r²SCAN found in a larger supercell is added in each. Unless it's noted otherwise, the r²SCAN and rev-vdW-DF2 values are VASP's, shifted by our DFT code's difference from it on single points in r²SCAN. The HSE06 value comes from the same code and supercells as its levels, with no dispersion forces. The rev-vdW-DF2 value comes from single points in VASP on r²SCAN's structures and spins, at each charge within 0.5 eV of the lowest in r²SCAN. HSE06's and rev-vdW-DF2's formation energies haven't been checked against measurements.", "r²SCAN+rVV10": {"program": "VASP, shifted towards our DFT code", "charge": -1, "energy_eV": -3.02}, "HSE06": {"program": "our DFT code", "charge": -1, "energy_eV": -2.59, "by_charge_with_fermi_level_at_valence_band_top_eV": {"+1": -2.51, "−1": -2.07}}, "rev-vdW-DF2": {"program": "VASP, shifted towards our DFT code", "charge": -1, "energy_eV": -2.84}, "agreement": {"on_the_sign": "they agree", "spread_eV": 0.43, "spread_as_percent_of_the_mean_size": 15}}, "explaining_quantities": {"about": "These are for the first supercell, and the charges that came out stable, except those whose energy is only an estimate. Each functional relaxes from the last one's structure, and stops once it's predicted to gain under 8 meV more (16 in r²SCAN, after its first step), so distances may be a few hundredths of an Å off its own minimum, or still the last one's. One k-point can split bonds that should be equal, by as much as 6% for a soft centre in a narrow gap, and so a splitting of that size doesn't show a real distortion. A guest's move off its site may be false too. Orbitals are Kohn–Sham ones at the supercell's one k-point, which misses the band edges, and count from that functional's own valence-band top with no correction for the cell's charge, so they aren't transition levels. The nearest atoms needn't all be bonded.", "host_band_edges_on_r²SCAN+rVV10's_structure_with_the_mean_potentials_aligned": {"r²SCAN+rVV10": {"valence_band_top_eV": 0.0, "conduction_band_bottom_eV": 0.74}, "HSE06": {"valence_band_top_eV": -0.17, "conduction_band_bottom_eV": 0.87}}, "host_static_permittivity_in_r²SCAN_principal_values": [13.6, 13.6, 13.6], "r²SCAN+rVV10": {"moments_and_shares": "within VASP's atomic spheres", "by_charge": {"+1": {"no_atom_moved_in_this_functional": true, "nearest_atoms_Å": {"Al": [1.79], "As": [1.99, 3.27, 3.27]}, "largest_move_of_a_host_atom_Å": 0.88, "the_cell's_moment_μB": 0, "highest_filled_orbital": {"eV": -0.55, "percent_on_the_guest": 0}, "lowest_empty_orbital": {"eV": 1.0, "percent_on_the_guest": 12}}, "-1": {"no_atom_moved_in_this_functional": true, "nearest_atoms_Å": {"Al": [1.82], "In": [2.61, 2.62, 2.63]}, "largest_move_of_a_host_atom_Å": 0.51, "the_cell's_moment_μB": 0, "highest_filled_orbital": {"eV": -0.42, "percent_on_the_guest": 0}, "lowest_empty_orbital": {"eV": 2.11, "percent_on_the_guest": 0}}}}, "HSE06": {"moments_and_shares": "Hirshfeld's and Voronoi's, in our DFT code", "by_charge": {"+1": {"nearest_atoms_Å": {"Al": [1.79], "As": [1.98, 3.26, 3.27]}, "largest_move_of_a_host_atom_Å": 0.86, "the_cell's_moment_μB": 0, "highest_filled_orbital": {"eV": -0.6, "percent_on_the_guest": 0}, "lowest_empty_orbital": {"eV": 1.51, "percent_on_the_guest": 12}}, "-1": {"nearest_atoms_Å": {"Al": [1.82], "In": [2.63, 2.64, 2.64]}, "largest_move_of_a_host_atom_Å": 0.5, "the_cell's_moment_μB": 0, "highest_filled_orbital": {"eV": -0.46, "percent_on_the_guest": 0}, "lowest_empty_orbital": {"eV": 2.48, "percent_on_the_guest": 0}}}}, "DD-RSH-CAM": {"moments_and_shares": "Hirshfeld's and Voronoi's, in our DFT code", "by_charge": {"+1": {"nearest_atoms_Å": {"Al": [1.75], "As": [1.92, 3.25, 3.26]}, "largest_move_of_a_host_atom_Å": 0.8, "the_cell's_moment_μB": 0, "highest_filled_orbital": {"eV": -0.59, "percent_on_the_guest": 0}, "lowest_empty_orbital": {"eV": 1.65, "percent_on_the_guest": 12}}, "-1": {"nearest_atoms_Å": {"Al": [1.81], "In": [2.62, 2.63, 2.63]}, "largest_move_of_a_host_atom_Å": 0.52, "the_cell's_moment_μB": 0, "highest_filled_orbital": {"eV": -0.45, "percent_on_the_guest": 0}, "lowest_empty_orbital": {"eV": 2.5, "percent_on_the_guest": 0}}}}}, "structure": {"host": {"relaxed_in": "r²SCAN+rVV10", "relaxed_by": "our DFT code", "cell": {"a": 5.973}, "sites": [["In", "3c", 0, 0.5, 0.5], ["Al", "1a", 0, 0, 0], ["As", "4e", 0.2392, 0.2392, 0.2392]], "starting_structure": "an ordered model of a disordered alloy, made by putting other elements into a structure from the Materials Project or the Crystallography Open Database and relaxing it with the learned potential PET-OMat"}, "defect_in_r²SCAN+rVV10": {"supercell_vectors_Å": [[-5.973, -5.973, 5.973], [-5.973, 5.973, 5.973], [-5.973, 0.0, -11.945]], "the_16_nearest_atoms_from_the_guest_by_charge_Å": {"+1": [["Al", -0.92, -1.09, -1.09], ["As", 1.28, 1.1, 1.05], ["As", -2.18, -2.37, 0.56], ["As", -2.17, 0.57, -2.38], ["In", -0.71, 2.32, 2.3], ["As", 0.77, -2.33, -2.35], ["In", 2.49, -0.92, 2.27], ["In", 2.5, 2.29, -0.97], ["As", -2.1, 0.57, 3.64], ["As", -2.09, 3.68, 0.55], ["In", -3.65, 2.12, -0.87], ["In", -3.68, -0.85, 2.08], ["As", 0.75, -2.28, 3.66], ["As", 0.76, 3.69, -2.3], ["In", -0.65, -3.85, 2.08], ["In", -0.66, 2.12, -3.86]], "-1": [["Al", 1.05, -1.05, -1.05], ["In", -1.6, -1.34, 1.58], ["In", 1.35, 1.6, 1.58], ["In", -1.59, 1.59, -1.35], ["As", 2.92, 0.12, 0.1], ["As", -0.11, -2.93, 0.11], ["As", -0.1, 0.12, -2.93], ["As", -0.1, 0.11, 3.2], ["As", -3.21, 0.12, 0.1], ["As", -0.11, 3.22, 0.1], ["As", 2.62, -2.62, -2.62], ["In", 4.38, 1.67, -1.39], ["In", 4.4, -1.36, 1.64], ["In", -1.63, -1.37, -4.4], ["In", 1.38, -4.4, 1.64], ["In", -1.64, -4.41, -1.38]]}}}, "notes": {"on all the methods": ["Charges from +1 to −1 were calculated, in a supercell of 48 atoms whose images lie 10.3 Å apart. There, at one mean-value k-point, away from Γ, VASP relaxed 58 defect structures with PBEsol, and then, with r²SCAN+rVV10, the best at each charge that the defect held. A relaxation stops, often at its first step in the second functional, once it is predicted to gain under 4 meV more in the first or 8 meV in the second (16 after its first step), and that gain is counted. One that runs out of steps may have up to 50 meV left. The size correction (after Kumagai and Oba) uses a static permittivity of 13.6. Of the structures in PBEsol, 36 began from random places, at charges of +1, 0 and −1, and ten of these came to no usable end. Where PBEsol left other forms near the best there, the lowest few were relaxed in r²SCAN+rVV10 too. Last, five in PBEsol began from the best structure of a nearby charge. That stage found no clearly lower state that is counted. Since the first supercell's size can decide between close structures, three more of them, at a charge of +1, were relaxed in r²SCAN+rVV10 in a larger one too. No clearly lower state came of that.", "Only its likeliest places and some random ones were calculated, so a lower one may have been missed.", "A guest that takes a host atom's site, and leaves that atom between the others, can count as this defect too, but the search often misses such forms. The values aren't compared with those of the two as separate defects, which may cost less.", "Only the nearest neighbours are listed, so longer bonds may be left out.", "Every value leaves out spin–orbit coupling, which in r²SCAN+rVV10 narrows the host's gap by 0.10 eV (14%).", "The host was relaxed with its symmetry kept. On a coarser k-mesh that both codes took, VASP's gap with the supercell's PAW files differs from our DFT code's in HSE06 by −0.013 eV (−1.3%), and in DD-RSH-CAM by −0.074 eV (−6.4%). The conduction-band bottom is set by our DFT code's gap, so depths below it from VASP's cells would change by as much against VASP's own.", "DD-RSH-CAM's share of exact exchange comes from the electronic permittivity in r²SCAN, and wasn't made self-consistent. Fitted to the screening in the random-phase approximation on r²SCAN's bands, its inverse range is 1.17 Å⁻¹.", "The search can still miss a lower structure. In 91 settled defects of a random sample, twelve further random starting structures at each charge that they held lowered the least energy at some Fermi level by over 0.1 eV in 11, in r²SCAN's first supercell. The median of those falls was 0.4 eV (17% of the gap), and the largest 1.9 eV. Counting unstable charges too, 27 of 424 states fell by over 0.1 eV. This record's values include no such further random structures.", "To scale any error here, 0.1 eV is 9.6% of this crystal's gap in HSE06. The tests and other runs of ours that the methods' notes cite mostly used earlier builds of the programs."], "on r²SCAN+rVV10": ["Aligned by the mean electrostatic potential, HSE06's valence-band top lies 0.17 eV below r²SCAN+rVV10's, and its conduction-band bottom 0.12 eV above r²SCAN+rVV10's, whose gap is 0.74 eV with the supercell's settings. Unless it is said below, a deep level stays put while those edges move, so its depth changes by that edge's shift.", "With r²SCAN+rVV10, VASP also relaxed the states that are stable or nearly so in a larger supercell, of 96 atoms whose images lie 14.6 Å apart, and corrected them likewise. That changed their energies by −0.02 eV at +1, 0.00 eV at 0 and 0.00 eV at −1. In that cell they and the perfect crystal were last relaxed with four k-points in place of one, which by itself changed their energies by up to 0.08 eV. The results include those changes, while the structures are the first cell's. Any other charge takes the change of the nearest one that was repeated. Counting from the valence-band top, the first cell alone gave (+1/−1) at 0.06 eV.", "The level (+1/−1) takes more than one electron at once, but there the charge 0 lies 0.03 eV higher by a hydrogen-like estimate, so near that a negative U isn't shown.", "At a charge of −1, it has 1 Al at 1.82 Å. At a charge of +1, it has 1 Al at 1.79 Å and 1 As at 1.99 Å, and one As atom has moved 0.9 Å away from it.", "These energies put the crystal 8 meV per atom above its competing phases of other formulas, which is within the functional's error, so it is taken as level with them, which narrows the chemical potentials' range or fixes them. From its element at 0 K, whatever else that would form, it costs 4.81 eV less.", "F₂ is taken as no richer than at 1000 K and 1 bar, and all else is at 0 K.", "The level (+1/−1) lies so near the valence-band top that the charge +1 may not be stable.", "The chemical potentials rest on energies at 0 K in r²SCAN+rVV10, by our DFT code, of the elements, the host and any competing phases, each relaxed within its symmetry and searched for lower magnetic states in small cells. Those phases were picked from lists of known and predicted crystals by earlier calculations and learned potentials' estimates, so one may have been missed. Unmeasured cells that seem to be only the host with a little of the guest weren't counted."], "on HSE06": ["Our DFT code then relaxed the perfect cell and three of the defect's structures in HSE06, on the same lattice but without dispersion forces. The perfect cell's atoms hardly moved. The valence-band top and the gap of 1.04 eV are HSE06's by our DFT code for the crystal's own cell, whose atoms were relaxed likewise, but on a k-mesh and with its symmetry kept. That hardly changed the gap.", "At each structure's end our DFT code searched for a lower electronic state, with the net spin free. The atoms were held in that search, so it can miss a state that is lower only once they have moved. For the states that count it found none more than 0.03 eV lower.", "With r²SCAN+rVV10, VASP also relaxed the states that are stable or nearly so in a larger supercell, of 96 atoms whose images lie 14.6 Å apart, and corrected them likewise. That changed their energies by −0.02 eV at +1, 0.00 eV at 0 and 0.00 eV at −1. In that cell they and the perfect crystal were last relaxed with four k-points in place of one, which by itself changed their energies by up to 0.08 eV. HSE06 wasn't run in that cell, and its energies at those charges are given the same changes. Any other charge takes the change of the nearest one that was repeated.", "As the Fermi level rises through the gap, the defect's charge goes from +1 to −1. (+1/−1) lies 0.22 eV above the valence-band top and 0.82 eV below the conduction-band bottom. It takes more than one electron at once (negative U), and there the charge 0 lies 0.17 eV higher by a hydrogen-like estimate.", "Counting from the valence-band top, the study from r²SCAN+rVV10's energies, in the same gap, has (+1/−1) at 0.08 eV.", "At a charge of −1, it has 1 Al at 1.82 Å. At a charge of +1, it has 1 Al at 1.79 Å and 1 As at 1.98 Å, and one As atom has moved 0.9 Å away from it.", "The defect's own relaxation in HSE06 gained 0.02 eV at +1, 0.01 eV at 0 and 0.02 eV at −1."], "on DD-RSH-CAM": ["Our DFT code then relaxed the perfect cell and three of the defect's structures in DD-RSH-CAM, on the same lattice but without dispersion forces. The perfect cell's atoms hardly moved. The valence-band top and the gap of 1.15 eV are DD-RSH-CAM's by our DFT code for the crystal's own cell, whose atoms were relaxed likewise, but on a k-mesh and with its symmetry kept. That hardly changed the gap. DD-RSH-CAM's share of exact exchange falls from 100% at short range to 9% at long range, which is the inverse of the crystal's electronic permittivity, and is half way between at 0.4 Å.", "At each structure's end our DFT code searched for a lower electronic state, with the net spin free. The atoms were held in that search, so it can miss a state that is lower only once they have moved. For the states that count it found none more than 0.03 eV lower.", "With r²SCAN+rVV10, VASP also relaxed the states that are stable or nearly so in a larger supercell, of 96 atoms whose images lie 14.6 Å apart, and corrected them likewise. That changed their energies by −0.02 eV at +1, 0.00 eV at 0 and 0.00 eV at −1. In that cell they and the perfect crystal were last relaxed with four k-points in place of one, which by itself changed their energies by up to 0.08 eV. DD-RSH-CAM wasn't run in that cell, and its energies at those charges are given the same changes. Any other charge takes the change of the nearest one that was repeated.", "As the Fermi level rises through the gap, the defect's charge goes from +1 to −1. (+1/−1) lies 0.22 eV above the valence-band top and 0.93 eV below the conduction-band bottom. It takes more than one electron at once (negative U), and there the charge 0 lies 0.18 eV higher by a hydrogen-like estimate.", "Counting from the valence-band top, the study from r²SCAN+rVV10's energies, in HSE06's gap of 1.0 eV, has (+1/−1) at 0.08 eV. That puts (+1/−1) 0.96 eV below HSE06's conduction-band bottom.", "At a charge of −1, it has 1 Al at 1.81 Å. At a charge of +1, it has 1 Al at 1.75 Å and 1 As at 1.92 Å, and one As atom has moved 0.8 Å away from it.", "The defect's own relaxation in DD-RSH-CAM gained 0.05 eV at +1, 0.03 eV at 0 and 0.02 eV at −1."]}, "run_times": ["HSE06 single point, with a search for lower states, in our DFT code (48 atoms): 312 s on 8 vCPUs (AMD EPYC).", "HSE06 relaxation, with a search for lower states, in our DFT code, 4 runs (48 to 49 atoms): 183 to 916 s each on 8 vCPUs (AMD EPYC, Intel Xeon).", "HSE06 band edges of the host in our DFT code, 2 runs (8 atoms): 13 to 16 s each on 16 vCPUs (AMD EPYC).", "HSE06 relaxation of the host's own cell in our DFT code (8 atoms): 22 s on 8 vCPUs (Intel Xeon).", "DD-RSH-CAM single point, with a search for lower states, in our DFT code (48 atoms): 661 s on 8 vCPUs (Intel Xeon).", "DD-RSH-CAM relaxation, with a search for lower states, in our DFT code, 4 runs (48 to 49 atoms): 168 to 1,897 s each on 8 vCPUs (AMD EPYC, Intel Xeon).", "DD-RSH-CAM band edges of the host in our DFT code, 2 runs (8 atoms): 19 to 22 s each on 16 vCPUs (AMD EPYC).", "DD-RSH-CAM relaxation of the host's own cell in our DFT code (8 atoms): 57 s on 8 vCPUs (Intel Xeon).", "HSE06 single point of a reference in our DFT code (2 atoms): 5 s on 8 vCPUs (AMD EPYC).", "r²SCAN+rVV10 single point, with a search for lower states, in our DFT code, 3 runs (48 to 49 atoms): 54 to 111 s each on 8 vCPUs (AMD EPYC, Intel Xeon).", "r²SCAN+rVV10 single point of a reference in our DFT code (2 atoms): 4 s on 8 vCPUs (AMD EPYC)."]}